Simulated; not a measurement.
{"formula": "Fe2RhO", "space_group": "P3m1", "property": "plasma frequency and Fermi velocity", "method": {"name": "r²SCAN", "program": "The DFT code and BoltzTraP2 26.3.1", "known_error": "In our tests on 28 metals, its plasma frequencies missed the measured ones by 13% in the median and were mostly too high, most of all in the magnets Fe and FeSn, at 1.7 and 2.6 times the measured."}, "notes": ["BoltzTraP2 interpolated the bands from 663 irreducible k-points. The sums over the Fermi surface are at 300 K, without spin–orbit coupling. The plasma frequency is Drude's, unscreened. All electrons are taken to have one mean free path λ, which isn't calculated. Correlations that make electrons heavier are left out.", "These are the figures of the magnetic order that is given, and can change much with that order.", "The remaining notes are on the crystal's structure and ground state.", "r²SCAN can give a metal moments that are too large, or that the real one lacks, and can choose the wrong order."], "caution": "The crystal's structure or ground state is in some doubt; see the notes after the results.", "values": {"plasma_frequency_eV": 3.33, "rms_fermi_velocity_1e5_m_per_s": 2.71, "resistivity_times_mean_free_path_1e-16_ohm_m2": 15.2, "lowest_plasma_frequency_eV": 0.44, "highest_plasma_frequency_eV": 4.07, "resistivity_times_mean_free_path_along_best_axis_1e-16_ohm_m2": 10.3, "resistivity_times_mean_free_path_along_worst_axis_1e-16_ohm_m2": 310}, "structure": {"cell": {"a": 2.822, "c": 7.063}, "sites": [["Fe", "1a", 0, 0, 0], ["Fe", "1b", "1/3", "2/3", 0.426], ["Rh", "1c", "2/3", "1/3", 0.7146], ["O", "1a", 0, 0, 0.2635]], "relaxed_in": "r²SCAN", "starting_structure": "a calculated one from the Open Quantum Materials Database"}, "ground_state": {"method": "r²SCAN", "program": "dft", "energy_above_hull_meV_per_atom": 229, "magnetic_order": "antiferromagnetic"}, "notes_on_the_results": {"notes": ["The plasma frequency is 4.07 eV in the ab plane and 0.44 along c, with a root mean square of 3.33. On their own k-mesh, these sums have 0.71 states per eV and atom at the Fermi level.", "The resistivity times λ is 10.3 × 10⁻¹⁶ Ω m² in the ab plane and 310 along c, with a harmonic mean of 15.2.", "The remaining notes are on the crystal's structure and ground state.", "The ground state leaves out spin–orbit coupling, which is strong on Rh, and can change or remove the moments, and with them the order and any gap."]}, "run_times": {"this_property": ["r²SCAN single point with band energies, 5 runs (8 atoms, 972 k-points, spin-polarised): from 22 s (bands at 101 k-points) to 43 s (bands at 663 k-points) on 16 vCPUs (AMD EPYC), summing to 2.4 min.", "BoltzTraP2, band interpolation and Boltzmann transport, 3 runs (8 atoms, 16 bands): from 7 s (101 irreducible k-points) to 16 s (663 irreducible k-points) on 4 vCPUs (AMD EPYC), summing to 35 s.", "Together these used 40 vCPU-minutes."]}}